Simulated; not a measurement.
{"formula": "MgMnGa4Se8", "space_group": "C2", "property": "refractive index and optical absorption", "method": {"name": "r²SCAN+rVV10 by independent particles, moved to HSE06's gap, without excitons, local fields, phonons or spin–orbit coupling", "program": "dft", "known_error": "We have no test on magnets, and in our tests on 54 other crystals with direct gaps over 1.2 eV, it missed the refractive index measured below the gap by 3% on average."}, "notes": ["In a magnet one shift for all transitions is crude, and those within an ion's own shell, which colour many such crystals, are missing.", "The onsets share the error of HSE06's gap. In our tests on eight chalcogenides of divalent manganese, HSE06 missed the measured gap by 0.3 eV on average, and was about 1 eV too narrow in the one oxide.", "The remaining notes are on the crystal's structure and ground state.", "Without a U, the gap in r²SCAN+rVV10 of a compound with moments on an open d shell can be several times too narrow.", "r²SCAN+rVV10 can choose the wrong magnetic order, or give one to a crystal that really has none."], "values": {"refractive_index_at_long_wavelengths": 2.49, "electronic_permittivity": 6.18, "refractive_index_at_589_nm": 2.65, "birefringence_at_long_wavelengths": 0.002, "birefringence_at_589_nm": 0.005, "abbe_number": 11, "onset_of_direct_absorption_at_1_per_μm_eV": 2.93, "onset_above_band_gap_eV": 0.1, "onset_of_direct_absorption_at_10_per_μm_eV": 3.32, "direct_absorption_at_589_nm_per_μm": 0, "efficiency_of_an_ideal_solar_cell_0.5_μm_thick_by_direct_absorption_percent": 5.6}, "structure": {"cell": {"a": 8.037, "b": 10.772, "c": 8.038, "beta": 90}, "sites": [["Mg", "2a", 0, 0, 0], ["Mn", "2b", 0, 0.499, 0.5], ["Ga", "2a", 0, 0.4986, 0], ["Ga", "2b", 0, 1.0004, 0.5], ["Ga", "4c", 0.2504, 0.7496, 0.2517], ["Se", "4c", 0.0088, 0.1361, 0.2621], ["Se", "4c", 0.0072, 0.6333, 0.7592], ["Se", "4c", 0.2387, 0.3631, 0.0074], ["Se", "4c", 0.2401, 0.8657, 0.5088]], "relaxed_in": "r²SCAN+rVV10", "starting_structure": "a guess, made by putting other elements into another crystal's structure, and relaxing or resizing it with learned potentials"}, "ground_state": {"method": "r²SCAN+rVV10", "program": "dft", "energy_above_hull_meV_per_atom": 0, "magnetic_order": "antiferromagnetic"}, "notes_on_the_results": {"notes": ["Every transition is moved up by 0.61 eV, which makes the least direct gap 2.83 eV, as in HSE06. That is also its band gap.", "The transition across r²SCAN+rVV10's least direct gap is allowed: its Kane energy 2|p|²/m is 1.78 eV, as a mean over polarisations. Another strong transition lies only 0.12 eV higher, and isn't counted.", "Some polarisation reaches 1 per μm at 2.85 eV, and at 2.96 eV all of them do, a spread of 0.11 eV. The first polarisation lies at 13° from b and the last at 17° from c, 89° apart.", "Up to 10 eV, the mean ε₂, smoothed by 0.1 eV, has a peak of 10 at 6.5 eV.", "Sunlight (AM1.5G) offers 2.9 mA/cm² above the band gap of 2.83 eV, of which a film 500 nm thick on a mirror, with no reflection at its front, absorbs 2.4. With only the radiative loss of a perfect absorber with that gap, a film's efficiency would be 5.6%."]}, "run_times": {"this_property": ["HSE06 single point with band energies (28 atoms, 12 k-points, bands at 7 k-points, spin-polarised): 1.9 min on 32 vCPUs (AMD EPYC).", "r²SCAN+rVV10 single point with independent-particle optics (28 atoms, 64 k-points, 32-point k-mesh for the optics, 342 bands, k·p interpolation between the k-points, spin-polarised): 5.0 min on 16 vCPUs (AMD EPYC).", "r²SCAN+rVV10 single point with independent-particle optics (28 atoms, 64 k-points, 1 k-point for the optics, 59 empty bands, spin-polarised): 5.6 min on 16 vCPUs (AMD EPYC).", "Together these used 3.8 vCPU-hours."]}}